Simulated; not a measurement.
{"formula": "BaCa2ZnO4", "space_group": "Cmcm", "property": "Bader charges", "method": {"name": "r²SCAN, with Bader's analysis of the density", "program": "our DFT code", "known_error": "In our tests on over 100 crystals, our DFT code's and VASP's mean charges of an element differed by 0.01 e in the median, and by about 0.3 e at most, in perchlorates, where our DFT code's match a calculation with all the electrons."}, "notes": ["Sites are numbered by element in the order of the structure's list, and are given only where an element's atoms differ by 0.05 e or more.", "A Bader charge is not an oxidation state: in a salt it's usually smaller, and in an alloy it also counts how the atoms share the space.", "Our own script averages the atoms' charges, and gives any maximum of the density on a bond between two like atoms of a non-metal or metalloid to those atoms.", "The remaining notes are on the crystal's structure and ground state.", "The gap in r²SCAN is typically 20 to 30% too narrow, by our tests."], "structure": {"cell": {"a": 3.454, "b": 11.726, "c": 11.747}, "sites": [["Ba", "4c", 0, 0.1065, 0.25], ["Ca", "8f", 0, 0.3695, 0.0438], ["Zn", "4c", 0, 0.8372, 0.25], ["O", "4a", 0, 0, 0], ["O", "4c", 0, 0.4251, 0.25], ["O", "8f", 0, 0.2607, 0.6177]], "relaxed_in": "r²SCAN", "starting_structure": "a calculated one from the Alexandria database"}, "values": {"mean_charges_e": {"Ba": 1.51, "Ca": 1.54, "Zn": 1.16, "O": -1.44}, "charges_of_unlike_sites_e": {"O1": -1.51, "O2": -1.38, "O3": -1.43}, "mean_basin_volumes_Å3": {"Ba": 23.0, "Ca": 11.8, "Zn": 10.1, "O": 15.6}}, "ground_state": {"method": "r²SCAN", "program": "our DFT code", "energy_above_hull_meV_per_atom": 24, "magnetic_order": "none"}, "run_times": {"this_property": ["Our DFT code, r²SCAN single point with Bader charges (16 atoms, 192 k-points): 28 s on 4 vCPUs (AMD EPYC)."]}}